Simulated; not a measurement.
{"formula": "Cu3NbS4", "space_group": "P-43m", "property": "point defect", "of": {"defect": "Cl on S's site"}, "method": {"name": "r²SCAN supercell at one k-point, searched from several starting structures in PBEsol, corrected for its size, and set against HSE06's band edges", "program": "VASP 6.6.1, with our DFT code for the band edges and the permittivity, and pydefect 0.10.1 for the correction", "known_error": "Twenty donors' levels were 0.15 eV from measured ones on average, but the seven deeper than 0.1 eV were 0.4 off and the worst 1.4; formation energies were 0.5 eV off for Schottky and Frenkel pairs, nearly all in halides, and a like calculation of neutral oxygen vacancies was 0.8 eV off."}, "notes": ["Charges from +1 to −1 were calculated, in a supercell of 48 atoms whose images lie 9.5 Å apart. There, at one mean-value k-point, away from Γ, VASP relaxed ten defect structures with PBEsol, and then, with r²SCAN, the best at each charge that the defect held. A relaxation stops, often at its first step in the second functional, once it is predicted to gain under 4 meV more in the first or 8 meV in the second, and that gain is counted. One that runs out of steps may have up to 50 meV left. The size correction (after Kumagai and Oba) uses a static permittivity of 6.4.", "The remaining notes are on the crystal's structure and ground state.", "r²SCAN puts Cu's and Ag's filled d levels too high, so such a compound's gap is typically 0.6 to 1.1 eV too narrow, and can close."], "caution": "Some of these results are doubtful; see the notes after them.", "structure": {"cell": {"a": 5.485}, "sites": [["Cu", "3c", 0, 0.5, 0.5], ["Nb", "1b", 0.5, 0.5, 0.5], ["S", "4e", 0.2568, 0.2568, 0.2568]], "relaxed_in": "r²SCAN", "starting_structure": "a measured one from the Crystallography Open Database"}, "values": {"host_band_gap_eV": 2.63, "stable_charges": [1, 0, -1], "transition_levels": [{"charges": "+1/0", "above_valence_band_eV": 1.71, "below_conduction_band_eV": 0.92}, {"charges": "0/-1", "above_valence_band_eV": 2.59, "below_conduction_band_eV": 0.04}], "formation_energy_with_fermi_level_at_valence_band_top_eV": {"+1": -0.17, "0": 1.54, "-1": 4.13}, "formation_energy_with_fermi_level_in_mid_gap_eV": 1.15, "growth_for_these_energies": {"favours_the_defect": "most", "chemical_potentials_from_elements_at_0_K_eV": {"Cl": -1.31, "S": -0.79}, "in_equilibrium_with": ["elemental Cu", "solid NbCl₅ from the Materials Project", "solid Nb₃SCl₇ (structure by analogy)"]}, "unpaired_electrons": {"+1": 0, "0": 1, "-1": 0}, "capture_of_a_carrier": {"charge_before": 0, "captures": "hole", "zero_phonon_line_eV": 1.71, "relaxation_energy_eV": 0.24, "mean_phonon_energy_meV": 28, "huang_rhys_factor": 8.7, "classical_barrier_to_nonradiative_capture_eV": 2.21, "emission_peak_if_radiative_eV": 1.46, "emission_width_at_300_K_eV": 0.28}}, "ground_state": {"method": "r²SCAN", "program": "our DFT code", "energy_above_hull_meV_per_atom": 0, "magnetic_order": "none"}, "notes_on_the_results": {"notes": ["Aligned by the mean electrostatic potential, HSE06's valence-band top lies 0.63 eV below r²SCAN's, and its conduction-band bottom 0.17 eV above r²SCAN's, whose gap is 1.83 eV with the supercell's settings. Unless it is said below, a deep level stays put while those edges move, so its depth changes by that edge's shift.", "At a charge of +1, it has 1 Nb at 2.36 Å and 3 Cu at 2.70 to 2.74 Å, where S had 1 Nb at 2.31 Å and 3 Cu at 2.35 Å. At a charge of 0, with one unpaired electron and 72% of the atoms' spin on one Nb, it has 1 Nb at 2.44 Å and 2 Cu at 2.51 Å, where S had 1 Nb at 2.31 Å and 3 Cu at 2.35 Å (of which 1 Cu is now 3.26 Å away), and lies 0.4 Å off the site. At a charge of −1, it has 2 Cu at 2.42 Å and 1 Nb at 2.53 Å, where S had 1 Nb at 2.31 Å and 3 Cu at 2.35 Å (of which 1 Cu is now 3.17 Å away), and lies 0.7 Å off the site.", "At a charge of 0 the defect can capture a hole from the valence-band top, which frees 1.71 eV. The atoms then move, by 3.7 amu^½ Å in mass-weighted distance, and give 0.24 eV to phonons, so the emission peaks at 1.46 eV. By the forces that set off that motion, the phonons' mean energy is 28 meV, and so the Huang–Rhys factor is 8.7. That makes the band 0.19 eV wide at half its height in the cold, and 0.28 eV at 300 K. The two states' parabolas cross 2.2 eV up, which is the classical barrier to capture without light. Any error in HSE06's gap passes into these energies. Stiff modes rule the phonons' mean energy, so the Huang–Rhys factor is a lower bound. In our tests in GaN, this method's emission peaks were 0.15 to 0.9 eV too low.", "Cl₂ is taken as no richer than at 1000 K and 1 bar, and all else is at 0 K. With the Fermi level less than 0.17 eV above the valence-band top its energy is below zero, so it would form until it had pushed the Fermi level back.", "The level (0/−1) lies inside r²SCAN's own conduction band, and would leave the gap if it moved with that edge to HSE06's. The level (0/−1) lies so near the conduction-band bottom that the charge −1 may not be stable. Only the nearest neighbours are listed, so longer bonds may be left out. HSE06 often makes so wide a gap too narrow, by a few tenths of an eV or, in the widest, by over 2 eV, so levels may lie further from one edge or both than is given, and one just inside the true gap may be missed. The edges' error also passes into the formation energies of charged states, and of those with a shallow or localised carrier."]}, "run_times": {"this_property": ["Our DFT code, r²SCAN single point (8 atoms, 54 k-points): 7 s on 4 vCPUs (AMD EPYC).", "Our DFT code, HSE06 single point with band energies (8 atoms, 54 k-points, bands at 5 k-points): 41 s on 16 vCPUs (AMD EPYC).", "Our DFT code, r²SCAN single point with band energies (8 atoms, 108 k-points, bands at 4 k-points): 8 s on 4 vCPUs (AMD EPYC).", "Our DFT code, r²SCAN DFPT Γ-point phonons, permittivity and Born charges with their ground state (8 atoms, 5×5×5 k-mesh, further k-points of its own for the field's response): 19 s on 16 vCPUs (AMD EPYC).", "pydefect, finite-size charge corrections, 11 runs: 2 to 3 s each on 4 vCPUs, summing to 27 s.", "Its runs, timed or not, include those on the perfect crystal, and any on an element, but not those behind its hull of competing phases."]}}